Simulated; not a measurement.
{"formula": "Sn2TeSe6", "space_group": "C2/m", "property": "point defect", "of": {"defect": "Se on Sn's site"}, "method": {"name": "r²SCAN+rVV10 supercell at one k-point, searched from several starting structures in PBEsol, corrected for its size, and set against HSE06's band edges", "program": "VASP 6.6.1, with our DFT code for the band edges and the permittivity, and pydefect 0.10.1 for the correction"}, "notes": ["Charges from +2 to 0 were calculated, in a supercell of 54 atoms whose images lie 11.6 Å apart. There, at one mean-value k-point, away from Γ, VASP relaxed ten defect structures with PBEsol, and then, with r²SCAN+rVV10, the best at each charge that the defect held. A relaxation stops, often at its first step in the second functional, once it is predicted to gain under 4 meV more in the first or 8 meV in the second, and that gain is counted. One that runs out of steps may have up to 50 meV left. The size correction (after Kumagai and Oba) uses a static permittivity of 9 to 66 by axis.", "Only the nearest neighbours are listed, so longer bonds may be left out."], "caution": "Some of these results are doubtful; see the notes after them.", "values": {"host_band_gap_eV": 0.59, "stable_charges": [0], "further_charges_may_be_stable": true, "transition_levels": [], "formation_energy_with_fermi_level_at_valence_band_top_eV": {"0": 0.62}, "formation_energy_with_fermi_level_in_mid_gap_eV": 0.62, "growth_for_these_energies": {"favours_the_defect": "most", "chemical_potentials_from_elements_at_0_K_eV": {"Se": 0.0, "Sn": -1.33}, "in_equilibrium_with": ["the phases into which the crystal would decompose, in its place", "elemental Se", "solid SnSe₂ from the Materials Project"]}, "opposite_growth": {"chemical_potentials_from_elements_at_0_K_eV": {"Se": -0.01, "Sn": -1.31}, "in_equilibrium_with": ["the phases into which the crystal would decompose, in its place", "solid SnSe₂ from the Materials Project", "solid TeSe₂ from the Materials Project", "solid Te₂Se from our own calculations"], "adds_to_formation_energy_eV": 0.02}}, "structure": {"cell": {"a": 16.674, "b": 3.864, "c": 7.734, "beta": 103.06}, "sites": [["Sn", "4i", 0.3327, 0, 0.6649], ["Te", "2a", 0, 0, 0], ["Se", "4i", 0.1725, 0, 0.0898], ["Se", "4i", 0.166, 0, 0.5824], ["Se", "4i", 0.5002, 0, 0.7376]], "relaxed_in": "r²SCAN+rVV10", "starting_structure": "a calculated one from the Alexandria database"}, "ground_state": {"method": "r²SCAN+rVV10", "program": "our DFT code", "energy_above_hull_meV_per_atom": 8, "magnetic_order": "none"}, "notes_on_the_results": {"notes": ["Aligned by the mean electrostatic potential, HSE06's valence-band top lies 0.12 eV below r²SCAN+rVV10's, and its conduction-band bottom 0.16 eV above r²SCAN+rVV10's, whose gap is 0.31 eV with the supercell's settings. These values leave out spin–orbit coupling, which hardly changes the ground state's gap. Unless it is said below, a deep level stays put while those edges move, so its depth changes by that edge's shift.", "The defect is neutral at every Fermi level, with no level in the gap.", "At a charge of 0, it has 6 Se at 2.64 to 2.71 Å, where Sn had 6 Se at 2.72 Å.", "These energies put the crystal 8 meV per atom above its competing phases of other formulas, which is within the functional's error, so it is taken as level with them, which narrows the chemical potentials' range or fixes them.", "No run was made at a negative charge, since the search stops where PBEsol shows no level of the defect's own for more electrons, so such a state isn't ruled out.", "The remaining notes are on the crystal's structure and ground state.", "In r²SCAN+rVV10, a gap as narrow as this crystal's is often half the real one, or less."], "on_the_method": {"known_error": "This sort of defect wasn't checked systematically, but donors' levels deeper than 0.1 eV were 0.4 eV from measured ones on average, and anion vacancies' 0.6 eV; formation energies were 0.5 eV off for Schottky and Frenkel pairs, nearly all in halides, and a like calculation of neutral oxygen vacancies was 0.8 eV off."}}, "run_times": {"this_property": ["Our DFT code, r²SCAN single point, 2 runs (9 atoms): 8 s (36 k-points) and 15 s (160 k-points) on 4 vCPUs (AMD EPYC).", "Our DFT code, r²SCAN single point with band energies (9 atoms, 96 k-points, bands at 170 k-points): 19 s on 16 vCPUs (AMD EPYC).", "Our DFT code, r²SCAN single point with band energies (9 atoms, 96 k-points, bands at 53 k-points): 19 s on 4 vCPUs (AMD EPYC).", "Our DFT code, HSE06 single point with band energies (9 atoms, 80 k-points, bands at 6 k-points): 4.0 min on 16 vCPUs (Intel Xeon).", "Our DFT code, r²SCAN single point with band energies (9 atoms, 96 k-points, bands at 4 k-points): 20 s on 4 vCPUs (Intel Xeon).", "Our DFT code, r²SCAN DFPT Γ-point phonons, permittivity and Born charges with their ground state (9 atoms, 96 k-points, 288-point k-mesh for the density and further k-points of its own for the field's response): 4.3 min on 16 vCPUs (Intel Xeon).", "pydefect, finite-size charge corrections, 5 runs: 2 s each on 4 vCPUs (AMD EPYC), summing to 10 s.", "Its runs, timed or not, include those on the perfect crystal, and any on an element, but not those behind its hull of competing phases."]}}